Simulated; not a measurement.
{"formula": "C8H10F3N3O3", "space_group": "P-1", "property": "refractive index and optical absorption", "method": {"name": "r²SCAN+rVV10 by independent particles, moved to HSE06's gap, without excitons, local fields, phonons or spin–orbit coupling", "program": "dft", "known_error": "In our tests on three crystals of molecules or rare-gas atoms the refractive index was 6 to 9% too high, partly because their relaxed cells are denser than the measured ones."}, "notes": ["Local fields, which are strong in a molecule or a molecular ion, would lower the index most along its bonds, and can halve the birefringence, though they hardly changed a carbonate's.", "The onsets rest on HSE06's gap, which is too narrow in such crystals, and leave out excitons, which lower a real edge and so take back much of that error, or reverse it. In our two tests, that gap lay 0.3 and 0.4 eV above the measured edge of absorption.", "Coordinates of k are in the reciprocal axes of the conventional cell.", "The remaining notes are on the crystal's structure and ground state.", "In a crystal of molecules, the gap in r²SCAN+rVV10 was typically 35 to 45% narrower than by G₀W₀ in our tests."], "values": {"refractive_index_at_long_wavelengths": 1.62, "electronic_permittivity": 2.63, "refractive_index_at_589_nm": 1.65, "refractive_index_at_589_nm_by_polarisation": {"at 47° from b": 1.45, "at 46° from b": 1.73, "at 42° from c": 1.76}, "birefringence_at_long_wavelengths": 0.286, "birefringence_at_589_nm": 0.315, "abbe_number": 30, "onset_of_direct_absorption_at_1_per_μm_eV": 4.47, "onset_above_band_gap_eV": 0.01, "onset_of_direct_absorption_at_10_per_μm_eV": 4.75, "direct_absorption_at_589_nm_per_μm": 0, "efficiency_of_an_ideal_solar_cell_0.5_μm_thick_by_direct_absorption_percent": 0.0}, "structure": {"cell": {"a": 4.751, "b": 10.64, "c": 10.865, "alpha": 107.39, "beta": 96.93, "gamma": 98.84}, "sites": [["C", "2i", -0.0074, 0.0801, 0.3252], ["C", "2i", 0.0854, 0.6908, 0.9213], ["C", "2i", 0.1221, 0.5416, 0.7149], ["C", "2i", 0.1438, 0.4006, 0.0724], ["C", "2i", 0.2041, 0.8237, 0.0222], ["C", "2i", 0.2204, 0.1906, 0.3058], ["C", "2i", 0.2285, 0.5212, 0.1792], ["C", "2i", 0.4511, 0.2687, 0.7155], ["H", "2i", 0.1126, 0.832, 0.1106], ["H", "2i", 0.1522, 0.9038, 0.9852], ["H", "2i", 0.1917, 0.4293, 0.5403], ["H", "2i", 0.256, 0.3827, -0.0101], ["H", "2i", 0.2505, 0.2199, 0.7342], ["H", "2i", 0.3923, 0.7294, 0.8079], ["H", "2i", 0.388, 0.7945, 0.2894], ["H", "2i", 0.4291, 0.588, 0.6095], ["H", "2i", 0.4394, 0.8403, 0.0463], ["H", "2i", 0.4153, 0.2918, 0.6247], ["O", "2i", 0.278, 0.3001, 0.3969], ["O", "2i", 0.3236, 0.1571, 0.2037], ["O", "2i", 0.4537, 0.6091, 0.1738], ["N", "2i", 0.0993, 0.5508, 0.2818], ["N", "2i", 0.2155, 0.6607, 0.8144], ["N", "2i", 0.2567, 0.5185, 0.6139], ["F", "2i", 0.1748, 0.87, 0.5896], ["F", "2i", 0.1281, 0.996, 0.371], ["F", "2i", 0.1828, 0.9952, 0.7883]], "relaxed_in": "r²SCAN+rVV10", "starting_structure": "a measured one from the Crystallography Open Database"}, "ground_state": {"method": "r²SCAN+rVV10", "program": "dft", "energy_above_hull_meV_per_atom": 228, "magnetic_order": "none"}, "notes_on_the_results": {"notes": ["Every transition is moved up by 0.84 eV, which makes the least direct gap 4.47 eV, as in HSE06. That is also its band gap, to within 0.02 eV.", "The transition across r²SCAN+rVV10's least direct gap, at the zone-boundary point k = (0.5, 0, 0), is weak: its Kane energy 2|p|²/m is 0.64 eV, as a mean over polarisations. The first transition at that point whose mean Kane energy is 1 eV or more lies 0.91 eV higher.", "Some polarisation reaches 1 per μm at 4.47 eV, and at 4.77 eV all of them do, a spread of 0.30 eV. The first polarisation lies at 42° from b and the last at 50° from b, 86° apart.", "Up to 11 eV, the mean ε₂, smoothed by 0.1 eV, has 5 peaks, of which the lowest in energy and the most prominent are 1.2 at 4.9 eV, 2.7 at 5.9 eV, 2.3 at 7.4 eV and 1.0 at 8.1 eV.", "The remaining notes are on the crystal's structure and ground state.", "Its volume ends 6% smaller than in the measured structure from which it began. The calculation leaves out thermal and zero-point expansion."]}, "run_times": {"this_property": ["HSE06 single point with band energies (54 atoms, 16 k-points, bands at 4 k-points): 35 s on 32 vCPUs (Intel Xeon).", "r²SCAN+rVV10 single point with independent-particle optics (54 atoms, 40 k-points, 20-point k-mesh for the optics, 223 bands, k·p interpolation between the k-points): 30 s on 16 vCPUs (Intel Xeon).", "r²SCAN+rVV10 single point with independent-particle optics (54 atoms, 40 k-points, 1 k-point for the optics, 81 empty bands): 28 s on 16 vCPUs (Intel Xeon).", "Together these used 34 vCPU-minutes."]}}